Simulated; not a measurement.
{"formula": "La2PtSi", "space_group": "Amm2", "property": "relaxed structure and formation energy", "method": {"name": "r²SCAN", "program": "dft", "known_error": "On alloys and other crystals with few anions or none in our tests, it missed measured formation enthalpies by 0.05 eV per atom and volumes by 1.5% on average. Its competing phases and elements may have used any of our builds. Put on one zero, their energies agreed within 0.13 meV per atom in nine of ten, but about one magnetic run in fifty ended in another state."}, "notes": ["A learned potential took the relaxation's first steps, and DFT finished it. No distortion of lower symmetry was looked for, except any that an order of spins or orbitals brings, so the crystal may be unstable against one.", "The values with spin–orbit coupling rest on a further run, with no atom moved. All the others leave it out.", "The hull is built from a list of measured and predicted phases of these elements, in the same method. Most of those were relaxed by a learned potential and then loosely by DFT, which in a few left the potential's cell as it was.", "In our tests the cohesive energies of 22 transition metals missed by 0.4 eV per atom on average, and a compound carries its elements' errors in proportion.", "The states at the Fermi level are averaged over about 0.1 eV.", "A label such as La1 counts that element's sites, in the structure's order.", "The formation energy is relative to double hcp La, fcc Pt and diamond Si.", "Our list of phases has no other structure of this formula, so none was compared."], "values": {"formation_energy_eV_per_atom": -1.021, "energy_above_hull_meV_per_atom": 25, "cohesive_energy_eV_per_atom": 5.57, "band_gap_eV": 0.0, "states_at_fermi_level_per_eV_per_atom": 0.45, "unenhanced_sommerfeld_coefficient_mJ_per_K2_per_mol_of_atoms": 1.07, "density_g_per_cm3": 8.02, "volume_Å3_per_atom": 25.94, "magnetic_order": "none", "formation_energy_with_spin_orbit_eV_per_atom": -1.012, "band_gap_with_spin_orbit_eV": 0.0, "states_at_fermi_level_with_spin_orbit_per_eV_per_atom": 0.46, "dimensions_of_bonding": 3, "is_polar": true, "nearest_neighbours_Å": {"Pt–Si": 2.67, "La–Pt": 3.13, "La–Si": 3.14}, "neighbours": {"La1": "4 Si at 3.15 Å, 3 Pt (2 at 3.21 and 1 at 3.22 Å) and 6 La (2 at 3.79 and 4 at 3.93 Å)", "La2": "4 Pt at 3.13 Å, 3 Si (2 at 3.14 and 1 at 3.30 Å) and 6 La (2 at 3.79 and 4 at 3.93 Å)", "Pt": "2 Si at 2.67 Å (108° apart) and 7 La (4 at 3.13, 2 at 3.21 and 1 at 3.22 Å)", "Si": "2 Pt at 2.67 Å (108° apart) and 7 La (2 at 3.14, 4 at 3.15 and 1 at 3.30 Å)"}, "lowest_mixture_of_other_formulas": [{"formula": "LaPt", "space_group": "Cmcm", "share_of_atoms": 0.444, "formation_energy_eV_per_atom": -1.273, "structure_is_from": "the Materials Project"}, {"formula": "La4Si3", "space_group": "I-43d", "share_of_atoms": 0.389, "formation_energy_eV_per_atom": -0.762, "structure_is_by_analogy": true}, {"formula": "La2PtSi3", "space_group": "P6/mmm", "share_of_atoms": 0.167, "formation_energy_eV_per_atom": -1.102, "structure_is_from": "our own calculations"}], "energy_above_that_mixture_meV_per_atom": 25}, "structure": {"cell": {"a": 4.319, "b": 4.288, "c": 11.202}, "sites": [["La", "2a", 0, 0, 0], ["La", "2b", 0.5, 0, 0.2778], ["Pt", "2a", 0, 0, 0.7129], ["Si", "2b", 0.5, 0, 0.5727]], "relaxed_in": "r²SCAN", "before_relaxation": {"source": "a calculated one from the Alexandria database", "space_group": "Amm2", "cell": {"a": 4.315, "b": 4.298, "c": 11.121}, "sites": [["La", "2a", 0, 0, 0], ["La", "2b", 0.5, 0, 0.2802], ["Pt", "2a", 0, 0, 0.7131], ["Si", "2b", 0.5, 0, 0.573]]}}, "notes_on_the_results": {"notes": ["The relaxed crystal is itself among the listed phases, one from Alexandria.", "No lower state came from starting with parallel or opposed spins."]}, "run_times": {"relaxation_and_ground_state": ["The learned potential PET-MAD, first guess at the structure, which DFT may not use (4 atoms): 14 s on 4 vCPUs (AMD EPYC).", "r²SCAN single point, 10 runs: from 8 s (4 atoms, 288 k-points, light settings) to 27 s (8 atoms, 144 k-points, spin-polarised, light settings) on 4 vCPUs (AMD EPYC), summing to 3.0 min.", "r²SCAN relaxation (4 atoms, 420 k-points, 8 steps): 26 s on 4 vCPUs (AMD EPYC).", "r²SCAN relaxation (4 atoms, 2,112 k-points, 6 steps): 20 s on 16 vCPUs (AMD EPYC).", "r²SCAN single point with band energies (4 atoms, 480 k-points, bands at 351 k-points): 22 s on 4 vCPUs (AMD EPYC).", "r²SCAN single point with density of states (4 atoms, 1,500 k-points): 31 s on 4 vCPUs (AMD EPYC).", "r²SCAN+SOC single point with density of states (4 atoms, 1,500 k-points): 31 s on 16 vCPUs (AMD EPYC).", "Together these used 32 vCPU-minutes."]}}